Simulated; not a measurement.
{"formula": "Cu4Si", "space_group": "I4/m", "property": "electric field gradients and quadrupole couplings", "method": {"name": "r²SCAN", "program": "dft", "known_error": "In our tests on 74 crystals, 83 quadrupole couplings of various elements lay typically 10% from the measured ones, and within 25% four times in five, though small ones can be far off."}, "notes": ["The gradients are for atoms at rest. Vzz is the tensor's principal value of largest size. A coupling is the size of eQVzz/h, for the isotope's tabulated quadrupole moment Q (Stone, IAEA, INDC(NDS)-0833, 2021)."], "caution": "Some of these results are doubtful; see the notes after them.", "values": {"sites": {"Cu": {"Vzz_1e21_V_per_m2": 1.92, "asymmetry": 0.36, "Vzz_axis": "at right angles to c", "isotope": "63Cu", "quadrupole_coupling_size_MHz": 10.2, "highest_NQR_line_MHz": 5.22}, "Si": {"Vzz_1e21_V_per_m2": 0.64, "asymmetry": 0.0}}}, "structure": {"cell": {"a": 5.626, "c": 3.653}, "sites": [["Cu", "8h", 0.1988, 0.3923, 0], ["Si", "2a", 0, 0, 0]], "relaxed_in": "r²SCAN", "starting_structure": "a calculated one from the Alexandria database"}, "ground_state": {"method": "r²SCAN", "program": "dft", "energy_above_hull_meV_per_atom": 32, "magnetic_order": "none"}, "notes_on_the_results": {"notes": ["By Löwdin's projections, Cu's d orbitals hold 9.75 electrons, and dxy + dx²−y² − (dxz + dyz)/2 − dz² is +0.03, with z along the axis of Vzz. These counts move charge from anions to cations, so they compare only between sites with like neighbours, and to about 0.03 electron. A positive imbalance makes Vzz more positive, but uneven p orbitals, which aren't counted, often outweigh it.", "At Si, a coarser mesh of k-points may change the gradient by up to a quarter, or by 0.04 × 10²¹ V/m² where it is small.", "The remaining notes are on the crystal's structure and ground state.", "The crystal lies 32 meV per atom above another structure of this formula, one from our own calculations in space group P2_13."]}, "run_times": {"this_property": ["r²SCAN single point with electric field gradients (5 atoms, 6,912 k-points): 10 s on 16 vCPUs (AMD EPYC).", "r²SCAN single point with electric field gradients (5 atoms, 3,072 k-points): 21 s on 4 vCPUs (AMD EPYC).", "r²SCAN single point (5 atoms, 2,048 k-points): 14 s on 4 vCPUs (AMD EPYC).", "Together these used 5.0 vCPU-minutes."]}}